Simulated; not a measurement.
{"formula": "La5Ga2Sn", "space_group": "I4/mcm", "property": "orbital make-up of the electronic states", "method": {"name": "r²SCAN, with Löwdin's projections of the states", "program": "our DFT code", "known_error": "In our tests on 61 crystals, our DFT code and VASP agreed within 0.05 eV on a centre and 1 point on a share nine times in ten, but another choice of orbitals often changes a share by 10 to 60% of itself, and typically moves a centre by 0.1 eV, or by 0.3 for an early metal's d and 0.7 for a metal's p."}, "notes": ["Our DFT code projects the states on free atoms' orbitals, made orthogonal by Löwdin's method, and our own script averages over energy, so counts and shares are approximate.", "The values leave out spin–orbit coupling.", "The remaining notes are on the crystal's structure and ground state.", "r²SCAN can give a metal moments that are too large, or that the real one lacks, and can choose the wrong order."], "structure": {"cell": {"a": 8.451, "c": 14.017}, "sites": [["La", "4c", 0, 0, 0], ["La", "16l", 0.1694, 0.6694, 0.1453], ["Ga", "8h", 0.3776, 0.8776, 0], ["Sn", "4a", 0, 0, 0.25]], "relaxed_in": "r²SCAN", "starting_structure": "a calculated one from the Alexandria database"}, "values": {"filled_shells": null, "shares_at_the_fermi_level_percent": null}, "ground_state": {"method": "r²SCAN", "program": "our DFT code", "energy_above_hull_meV_per_atom": 0, "magnetic_order": "ferromagnetic"}, "notes_on_the_results": {"notes": ["A run for this analysis departs from the ground state's: a moment differs by 0.37 μB. So one of the two isn't converged, or they are in different states. For that reason its figures, which follow, don't count as the crystal's values. Filled states per atom, of the shells that this analysis covers, with their centre, and in brackets their mean energies around the 10% and the 90% mark: La 5d, 2.1 electrons at −1.32 eV (−4.71 to −0.18); La 4f, 0.1 electrons at −0.85 eV (−3.01 to −0.13); Ga 4s, 1.2 electrons at −5.69 eV (−6.42 to −4.22); Ga 4p, 2.2 electrons at −1.17 eV (−3.01 to −0.32); Sn 5s, 1.3 electrons at −7.06 eV (−7.30 to −6.34); Sn 5p, 3.0 electrons at −1.72 eV (−2.50 to −0.72). Energies are from the Fermi level, and states are counted down to −12 eV, or −17 for La 5d, Ga 4s, Ga 4p, Sn 5s and Sn 5p. A shell may have gaps between its marks, and a little weight in a distant band can pull either one far out. The d shell of La is wide enough to take in part of its neighbours' states, so its count can be too high. The f shell of La is empty in the free atom, so what is counted in it is mixed in from other states, and depends much on the projection.", "A run for this analysis departs from the ground state's: a moment differs by 0.37 μB. So one of the two isn't converged, or they are in different states. For that reason its figures, which follow, don't count as the crystal's values. States at the Fermi level, per eV and per atom of each element: La 5d 0.723, La 4f 0.062, Ga 4s 0.021, Ga 4p 0.278, Sn 5s 0.005 and Sn 5p 0.133. So the states there are 72% La 5d, 6% La 4f, 1% Ga 4s, 11% Ga 4p, 3% Sn 5p and 7% in other orbitals. The d shell of La is wide enough to take in part of its neighbours' states, so its share can be too high. The f shell of La is empty in the free atom, so its share depends much on the projection. All the states, of both spins, per eV and atom: 0.626 at the Fermi level. Below it they average 1.064 over 0.3 eV and 0.964 over 1.5 eV, and above it 0.981 and 1.165. Within 1.5 eV of the Fermi level, and averaged over about 0.1 eV, that density is highest (1.85) at the upper end of that range. It is lowest (0.63) at the Fermi level."]}, "run_times": {"this_property": ["Our DFT code, r²SCAN single point with density of states, 4 runs (16 atoms, 10×10×10 k-mesh for the density of states, spin-polarised): from 1.9 min (5×5×5 k-mesh) to 6.5 min (8×8×8 k-mesh) on 16 vCPUs, summing to 17 min."]}}